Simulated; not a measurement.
{"formula": "NbOIBr", "space_group": "C2", "property": "effective masses", "method": {"name": "r²SCAN+rVV10 without spin–orbit coupling or phonons, as the bare bands' conductivity masses, averaged over each edge's carriers at 300 K", "program": "The DFT code and BoltzTraP2 26.3.1", "known_error": "We have no test on bands as narrow as its holes', whose masses depend strongly on the functional, and whose real carriers often hop as small polarons, while in our tests the electrons' masses of 12 semiconductors were 8% off HSE06's."}, "notes": ["The layers lie in the bc plane.", "A carrier's mass is the harmonic mean over directions.", "The distance to the next band is the least at one k-point, among the states within 0.1 eV of the edge.", "Spin–orbit coupling on its heavy atoms can change the masses markedly.", "Coordinates of k are in the reciprocal axes of the conventional cell."], "caution": "The crystal's structure or ground state is in some doubt; see the notes after the results.", "values": {"electron_mass_mₑ": 0.89, "electron_masses_by_direction_mₑ": {"along b": 0.47, "at 2° from c": 0.82, "at 2° from the normal to the bc plane": 24}, "electron_mass_within_layers_mₑ": 0.6, "electron_density_of_states_mass_mₑ": 1.8, "effective_density_of_conduction_states_at_300_K_per_cm3": 5.9e+19, "conduction_bottom_at": "zone-boundary point k = (1, 0, −0.5)", "distance_to_the_next_conduction_band_eV": 0.42, "hole_mass_mₑ": 3.4, "hole_masses_by_direction_mₑ": {"along c": 1.6, "normal to the bc plane": 4.1, "along b": 38}, "hole_mass_within_layers_mₑ": 3.1, "hole_density_of_states_mass_mₑ": 7.1, "effective_density_of_valence_states_at_300_K_per_cm3": 4.7e+20, "valence_top_at": "zone-boundary point k = (1, 0, 0)", "distance_to_the_next_valence_band_eV": 0.16}, "structure": {"cell": {"a": 14.437, "b": 3.884, "c": 7.332, "beta": 104.71}, "sites": [["Nb", "4c", 0.0002, 0, 0.2054], ["O", "4c", 0.0003, 0.4706, 0.2113], ["I", "4c", 0.1366, 0.9619, 0.5687], ["Br", "4c", 0.1506, 0.9659, 0.0747]], "relaxed_in": "r²SCAN+rVV10", "starting_structure": "a calculated one, made by putting other elements into a structure from the Materials Project or the Crystallography Open Database and relaxing it with the learned potential PET-OMat"}, "ground_state": {"method": "r²SCAN+rVV10", "program": "dft", "energy_above_hull_meV_per_atom": 0, "magnetic_order": "none"}, "notes_on_the_results": {"notes": ["The remaining notes are on the crystal's structure and ground state.", "At its size, the gap in r²SCAN+rVV10 is typically 20 to 40% too narrow, by our tests, and can be under half the real one."]}, "run_times": {"this_property": ["r²SCAN+rVV10 single point with band energies, 5 runs (8 atoms, 60 k-points): from 6 s (bands at 86 k-points) to 40 s (bands at 320 k-points) on 16 vCPUs, summing to 1.9 min.", "BoltzTraP2, band interpolation and Boltzmann transport (8 atoms, 4 bands, 599 irreducible k-points): 5 s on 4 vCPUs (Intel Xeon).", "Together these used 30 vCPU-minutes."]}}